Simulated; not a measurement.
{"title": "H₂O₂ breaking the Si–Si dimer bond of (*Si)₂(*SiH)SiH, on Si(100)-(2×1), with one H on each dimer atom", "sort": "cleavage of a dimer bond", "process": "chemical etching, by neutral molecules or atoms in a vacuum, with no ions, light or solvent", "equation": "(*Si)₂(*SiH)SiH + H₂O₂(g) → (*Si)₂SiH(OH) + *SiH(OH)", "notation": "A star marks an atom that is bound to the rest of the solid, a dot a dangling bond, and (g) one molecule or atom in the gas.", "surface": "Si(100)-(2×1), with one H on each dimer atom.", "molecules": ["H₂O₂, hydrogen peroxide"], "series": [{"series": "A molecule breaks one of a surface atom's bonds (the proton's relay: none; the surface: Si(100)-(2×1), with one H on each dimer atom; the site: 1; the bond: to *SiH (a dimer bond); the atom's end groups: H; the atom's bonds to the solid: 3)", "what_changes": "the etchant", "here": "H₂O₂"}, {"series": "A molecule breaks one of a surface atom's bonds (the etchant: H₂O₂; the proton's relay: none; the surface: Si(100)-(2×1), with one H on each dimer atom; the site: 1; the atom's end groups: H; the atom's bonds to the solid: 3; the kind of bond: one to the solid)", "what_changes": "the bond", "here": "to *SiH (a dimer bond)"}, {"series": "A molecule breaks one of a surface atom's bonds (the etchant: H₂O₂; the proton's relay: none; the surface: Si(100)-(2×1), with one H on each dimer atom; the site: 1; the bond: to *SiH (a dimer bond); the atom's bonds to the solid: 3)", "what_changes": "the atom's end groups", "here": "H"}, {"series": "A molecule breaks one of a surface atom's bonds (the etchant: H₂O₂; the proton's relay: none; the surface: Si(100)-(2×1), with one H on each dimer atom; the site: 1; the bond: to *SiH (a dimer bond); the atom's end groups: H; the atom's bonds to the solid: 3)", "what_changes": "the reacting element", "here": "Si"}, {"series": "A molecule breaks one of a surface atom's bonds (the etchant: H₂O₂; the proton's relay: none; the surface: Si(100)-(2×1), with one H on each dimer atom; the site: 1; the atom's end groups: H; the atom's bonds to the solid: 3; the kind of bond: one to the solid)", "what_changes": "the atom's replaced neighbours, and where an atom has unlike bonds the one that breaks", "here": "none, bond to *SiH (a dimer bond)"}, {"series": "A molecule breaks one of a surface atom's bonds (the etchant: H₂O₂; the proton's relay: none; the surface: Si(100)-(2×1), with one H on each dimer atom; the site: 1; the bond: to *SiH (a dimer bond); the atom's end groups: H; the atom's bonds to the solid: 3)", "what_changes": "the O atoms in its back bonds", "here": "0"}, {"series": "A molecule breaks one of a surface atom's bonds (the etchant: H₂O₂; the proton's relay: none; the surface: Si(100)-(2×1), with one H on each dimer atom; the site: 1; the bond: to *SiH (a dimer bond); the atom's end groups: H; the atom's bonds to the solid: 3)", "what_changes": "the dopant", "here": "none"}, {"series": "A molecule breaks one of a surface atom's bonds (the etchant: H₂O₂; the proton's relay: none; the surface: Si(100)-(2×1), with one H on each dimer atom; the site: 1; the bond: to *SiH (a dimer bond); the atom's end groups: H; the atom's bonds to the solid: 3)", "what_changes": "the strain, in %", "here": "0"}, {"series": "A molecule breaks one of a surface atom's bonds (the etchant: H₂O₂; the proton's relay: none; the atom's end groups: H; the atom's bonds to the solid: 3; the kind of bond: one to the solid)", "what_changes": "the surface and its site, and where an atom has unlike bonds the one that breaks", "here": "Si(100)-(2×1), with one H on each dimer atom; site 1; (*Si)₂(*SiH)SiH; bond to *SiH (a dimer bond)"}], "method": {"slab": "The slab was cut from the bulk crystal, with 7 atomic layers and an H-capped back. The lowest 2 layers and their H are held. For this record DFT relaxed all but the 32 held atoms of the slab's 80 (Si₅₆H₂₄), in a periodic cell of 10.87 by 10.87 Å at 90° (1.18 nm²) that is 25 Å high.", "dft": "Plane-wave PAW DFT, with a cutoff of 540 eV (around which the plane waves fade out), a 2×2 mesh of k-points shifted from Γ by 0.5 and 0.5 of a step, Gaussian smearing of 0.01 eV and a dipole correction. Each gas is one molecule in a box, at the same cutoff. Structures were converged on r²SCAN+rVV10's own forces, to 0.03 eV/Å unless a doubt says otherwise, by our optimiser, in which a learned potential only chooses the next point. Each energy is then a single point with a search for lower electronic states, magnetic ones included. The values in HSE06-D3(BJ), rev-vdW-DF2 and RPBE are such single points on r²SCAN+rVV10's structures, and not those methods' own minima or saddles. RPBE has no dispersion term, so can put a state that dispersion binds, as it does a large adsorbed molecule, far too high.", "search": "Paths were searched with the potential PET-MAD (PET-MAD-S 1.6, learned from r²SCAN without spin), with D3(BJ) added. From 1 choice of reacting atoms it relaxed 112 poses with the bonds half made, tried to climb from 17 of them to saddles, and drove the bonds from 26 other starts, and found 3 paths, repeats included. 2 of the lowest paths were then tried in DFT. The record gives one that runs downhill from the gas if there is one, and otherwise the lowest, preferring those without side reactions. Each saddle has a negative curvature in DFT, and was followed down on both sides. A lower path, or another reaction altogether, may exist. Any barrier between the gas and the path's start wasn't searched for in DFT. Beside those counts, a second search from 40 new starts, with another learned potential, offered DFT no further path. Paths that begin after some other reaction were refused. That was so for 4 of the first search's tries, so another reaction may come first. The lowest product was also sought by a second search, from new starts. Products with no other broken bond were also sought from every side of the bond. DFT also relaxed an adsorbed form that an earlier search had met on this surface, for this step or another. That gave the adsorbed complex. In a further try DFT led the etchant to the bond along 1 open line, which PET-MAD had helped to choose. On a line, one of the etchant's atoms was held near points 0.2 Å apart while the rest relaxed roughly, and was then let go. Saddles were sought freely from the humps of any line that ended as asked. Of 1 start, none gave the step's new bonds with no other change, and 1 took the etchant to another atom or bond.", "zero_point_terms": "They are harmonic, from the vibrations of 15 atoms at and around the reacting bonds, with all the others held.", "warnings": "The optimiser's points go through the program's interface for dynamics, which can warn of a trajectory's energy whenever the search jumps to an unrelated structure. A real change of electronic state at a given structure shows against its single point, and is then listed as a doubt."}, "known_errors": ["Where 17 saddles from the same search were set against experiments, mostly for small molecules on silicon and metals, r²SCAN+rVV10's energy from the gas was off by 0.38 eV on average (70% of their mean size), and too low in 16. Against seven measured activation energies of eliminations from silanes, halodisilanes and germanes in the gas, r²SCAN+rVV10 with zero-point terms was off by 0.18 eV on average (8%), and missed our mark on the changes between like reactions (0.28 eV off, or about 100% of their mean size). On those molecules ωB97M-V (7%) and CCSD(T) (5%) met our marks. The highest step of one atom's removal didn't predict the measured activation energies of eight whole etches of Si and SiO₂, and missed our mark. Three of those, all by halogens or their atoms, had a stage for which no path to a stable product was found, and the other five were off by 0.8 eV on average (about 80%).", "In a random 44 steps with a whole barrier, a harder search from another seed moved that by a mean 0.04 eV (3%), and lowered no highest saddle by over 0.05 eV, but in two it found only a barrier 0.3 or 0.5 eV (5 or 48%) higher. Of eight with a partial or stray path, it lowered one by 1.05 eV (75% of those barriers' mean). Of 11 with no barrier, it gave a saddle in one. ", "Energies are electronic ones, extrapolated to no smearing, with no zero-point, thermal or entropy terms and no spin–orbit coupling. They hold for this slab and coverage, and the slab's size wasn't varied for this case."], "doubts": ["In this step both of the molecule's halves form new bonds. A step in which one atom is taken and the rest escapes as a radical wasn't searched, and may be easier.", "This is the flat monohydride, whereas a wafer that was last cleaned in HF is rougher and richer in H.", "Some of these results are doubtful; see the notes after them."], "reacting_bonds": {"mechanism_searched": "The reacting Si atom gains OH, and the Si atom from which it parts gains OH.", "site_and_mechanism": "directly", "bonds_to_form": ["Si49–O81", "Si52–O82"], "bonds_to_break": ["O81–O82", "Si49–Si52"]}, "outcome": "Two saddles were found on the path. The etchant first binds elsewhere (Si50–O81), so the path includes its moves there and back.", "values": [{"quantity": "barrier, from where the etchant first binds, with further reactions", "definition": "The energy of saddle 2 less that of intermediate 1. It's the path's largest rise from a minimum to a later saddle. It isn't that of the equation as written, since other bonds have changed too (in intermediate 1, Si42–H74 formed, and Si42–Si50 and Si50–H74 parted).", "eV": {"r²SCAN+rVV10": 1.95, "HSE06-D3(BJ)": 1.98, "rev-vdW-DF2": 1.73, "RPBE": 1.78}, "agreement": "The slab's 3 methods with dispersion span 0.25 eV, or 13% of r²SCAN+rVV10's value.", "zero_point_term_to_add_eV": {"r²SCAN+rVV10": -0.06}}, {"quantity": "saddle's energy from the gas", "definition": "The energy of saddle 1 less that of the reactants apart. It's negative where the saddle lies below the gas's level.", "eV": {"r²SCAN+rVV10": 0.63, "HSE06-D3(BJ)": 1.11, "rev-vdW-DF2": 0.49, "RPBE": 0.99}, "agreement": "The slab's 3 methods with dispersion agree on the sign, and span 0.62 eV, or 98% of r²SCAN+rVV10's value. RPBE, without dispersion, has the same sign as r²SCAN+rVV10.", "zero_point_term_to_add_eV": {"r²SCAN+rVV10": -0.06}}, {"quantity": "reverse barrier, for a part of the step", "definition": "The energy of saddle 1 less that of the path's end. It's the largest such rise on the way back from the path's end.", "eV": {"r²SCAN+rVV10": 5.67, "HSE06-D3(BJ)": 5.99, "rev-vdW-DF2": 5.22, "RPBE": 5.0}, "agreement": "The slab's 3 methods with dispersion span 0.77 eV, or 14% of r²SCAN+rVV10's value.", "zero_point_term_to_add_eV": {"r²SCAN+rVV10": -0.11}}, {"quantity": "adsorption energy", "definition": "The energy of the adsorbed complex less that of the reactants apart. It's negative where the gas binds, before it reacts. Only places near the reacting sites were searched.", "eV": {"r²SCAN+rVV10": -0.3, "HSE06-D3(BJ)": -0.27, "rev-vdW-DF2": -0.27, "RPBE": 0.14}, "agreement": "The slab's 3 methods with dispersion agree on the sign, and span 0.03 eV, or 10% of r²SCAN+rVV10's value. RPBE, without dispersion, has the opposite sign to r²SCAN+rVV10.", "zero_point_term_to_add_eV": {"r²SCAN+rVV10": 0.04}}, {"quantity": "reaction energy", "definition": "The energy of the path's end less that of the reactants apart. It's negative where the step releases energy. The product is the minimum in which this path ends, and may not be the lowest.", "eV": {"r²SCAN+rVV10": -5.04, "HSE06-D3(BJ)": -4.88, "rev-vdW-DF2": -4.73, "RPBE": -4.02}, "agreement": "The slab's 3 methods with dispersion agree on the sign, and span 0.31 eV, or 6% of r²SCAN+rVV10's value. RPBE, without dispersion, has the same sign as r²SCAN+rVV10.", "zero_point_term_to_add_eV": {"r²SCAN+rVV10": 0.05}}, {"quantity": "reaction energy to the lowest product found", "definition": "The same equation's energy, to the lowest product of a separate search over sites and conformers, which a learned potential proposed and DFT relaxed. No path to that product was calculated. This case's series take this value. Its route or site: directly. In it Si49 is bonded to H73, O81, Si48 and Si41; Si52 is bonded to H76, O82, Si43 and Si44; O81 is bonded to H83 and Si49; O82 is bonded to H84 and Si52.", "eV": {"r²SCAN+rVV10": -5.28, "HSE06-D3(BJ)": -5.14, "rev-vdW-DF2": -4.98, "RPBE": -4.32}, "agreement": "The slab's 3 methods with dispersion agree on the sign, and span 0.30 eV, or 6% of r²SCAN+rVV10's value. RPBE, without dispersion, has the same sign as r²SCAN+rVV10."}], "notes": ["Where two minima follow each other on the path, the saddle between them wasn't located. They can differ in conformation or in bonding.", "Si49–Si52 parted between intermediate 3 and the path's end, along a rough scan that rose by 0.04 eV at most and stayed below the highest saddle."], "states": {"about": "All of these are r²SCAN+rVV10's, unless a key names another method. An atom's number is its place in the cell, and a bonded neighbour is any atom within about 1.3 times the sum of the covalent radii, which at a saddle can be a mere contact. Energies count from the surface before the step, with any arriving gas far away. An imaginary wavenumber is from DFT's curvature along a direction that the optimiser's model gave, so its size is a lower limit. Stiff vibrations are the harmonic ones above 1300 cm⁻¹, of the atoms around the reacting bonds alone. Bader's charges are left out where their basins were doubtful, and on a slab with covalent bonds between like atoms, where their signs can mislead. Löwdin's are on another scale, and are too positive by the electrons that their orbitals miss, as their mean shows. Atoms' moments are Hirshfeld's. A slab's gap and edges are those of the whole thin slab at its k-points, surface states and underside included, so they aren't the material's own. Those points omit Γ, so they can overstate even the slab's gap, and serve only to compare states. Where a molecule has no bound empty level, its LUMO is a state of its box. The dipole is the whole cell's, and is positive where its positive end is on top.", "in_order": [{"state": "the surface before the step", "is": "a minimum", "lengths_Å": {"Si49–Si52": 2.41}, "stiff_vibrations_per_cm": [2154, 2158, 2162], "bonded_neighbours_Å": {"Si49": "H73 1.49, Si41 2.36, Si48 2.36, Si52 2.41", "Si52": "H76 1.49, Si43 2.36, Si44 2.36, Si49 2.41"}, "loewdin_charges_e": {"Si49": 0.15, "Si52": 0.15, "mean of all atoms": 0.04}, "gap_eV": {"r²SCAN+rVV10": 1.69, "HSE06-D3(BJ)": 2.12}, "band_edges_from_the_vacuum_eV": {"r²SCAN+rVV10": {"highest_filled": -5.24, "lowest_empty": -3.56}, "HSE06-D3(BJ)": {"highest_filled": -5.49, "lowest_empty": -3.37}}, "dipole_e_Å": 0.04}, {"state": "the arriving gas", "is": "a molecule of H₂O₂", "lengths_Å": {"O81–O82": 1.45}, "stiff_vibrations_per_cm": [1335, 1441, 3755, 3759], "bonded_neighbours_Å": {"O81": "H83 0.97, O82 1.45", "O82": "H84 0.97, O81 1.45"}, "loewdin_charges_e": {"O81": -0.36, "O82": -0.36, "mean of all atoms": 0.04}, "homo_lumo_gap_eV": {"r²SCAN+rVV10": 5.96, "HSE06-D3(BJ)": 7.36}}, {"state": "the adsorbed complex", "is": "a minimum off the path, the lowest that was found with the gas whole, which may lie at another site", "energy_eV": -0.3, "lengths_Å": {"O81–O82": 1.45, "H84–H73": 1.81, "H83–H78": 1.95}, "stiff_vibrations_per_cm": [1357, 1425, 2113, 2157, 2185, 3636, 3661], "bonded_neighbours_Å": {"H73": "Si49 1.50", "H78": "Si54 1.50", "O81": "H83 0.97, O82 1.45", "O82": "H84 0.97, O81 1.45", "H83": "O81 0.97", "H84": "O82 0.97"}, "loewdin_charges_e": {"H73": -0.09, "H78": -0.07, "O81": -0.35, "O82": -0.34, "H83": 0.42, "H84": 0.42, "mean of all atoms": 0.04}, "gap_eV": {"r²SCAN+rVV10": 1.68, "HSE06-D3(BJ)": 2.11}, "dipole_e_Å": -0.03}, {"state": "the path's start", "is": "a minimum", "energy_eV": -0.2, "lengths_Å": {"Si49–O81": 3.45, "Si52–O82": 3.81, "O81–O82": 1.45, "Si49–Si52": 2.41}}, {"state": "saddle 1", "is": "a saddle", "energy_eV": 0.63, "lengths_Å": {"Si49–O81": 3.53, "Si52–O82": 3.13, "O81–O82": 1.76, "Si49–Si52": 2.41}, "angles_deg": {"O82–O81–Si49": 66, "Si52–Si49–O81": 86, "O81–O82–Si52": 112, "Si49–Si52–O82": 70}, "imaginary_wavenumber_per_cm": 693, "stiff_vibrations_per_cm": [1949, 2159, 2171, 3713, 3757], "bonded_neighbours_Å": {"Si49": "H73 1.49, Si48 2.35, Si41 2.37, Si52 2.41", "Si52": "H76 1.49, Si43 2.36, Si44 2.36, Si49 2.41", "O81": "H83 0.97, Si50 1.96", "O82": "H84 0.97"}, "loewdin_charges_e": {"Si49": 0.17, "Si52": 0.18, "O81": -0.45, "O82": -0.48, "mean of all atoms": 0.04}, "moments_muB": {"cell": 0.0, "O82": -0.26}, "gap_eV": {"r²SCAN+rVV10": 0.59, "HSE06-D3(BJ)": 1.02}, "dipole_e_Å": 0.13, "other_bonds_since_the_reactants": "Si50–O81 formed"}, {"state": "intermediate 1", "is": "a minimum", "energy_eV": -4.6, "lengths_Å": {"Si49–O81": 4.75, "Si52–O82": 3.53, "O81–O82": 2.52, "Si49–Si52": 2.42}, "stiff_vibrations_per_cm": [2114, 2165, 2170, 3819, 3821], "bonded_neighbours_Å": {"Si49": "H73 1.49, Si48 2.33, Si41 2.35, Si52 2.42", "Si52": "H76 1.50, Si43 2.34, Si44 2.37, Si49 2.42", "O81": "H83 0.96, Si50 1.65", "O82": "H84 0.96, Si50 1.66"}, "loewdin_charges_e": {"Si49": 0.14, "Si52": 0.12, "O81": -0.76, "O82": -0.75, "mean of all atoms": 0.04}, "gap_eV": {"r²SCAN+rVV10": 1.75, "HSE06-D3(BJ)": 2.19}, "dipole_e_Å": 0.11, "other_bonds_since_the_reactants": "Si42–H74, Si50–O81 and Si50–O82 formed, and Si42–Si50 and Si50–H74 parted"}, {"state": "intermediate 2", "is": "a minimum", "energy_eV": -2.88, "lengths_Å": {"Si49–O81": 2.85, "Si52–O82": 1.64, "O81–O82": 3.26, "Si49–Si52": 2.37}, "other_bonds_since_the_reactants": "Si44–H76 and Si50–O81 formed, and Si44–Si52 parted"}, {"state": "saddle 2", "is": "a saddle", "energy_eV": -2.65, "lengths_Å": {"Si49–O81": 2.07, "Si52–O82": 1.64, "O81–O82": 3.2, "Si49–Si52": 2.37}, "angles_deg": {"O82–O81–Si49": 74, "Si52–Si49–O81": 82, "O81–O82–Si52": 65, "Si49–Si52–O82": 110}, "imaginary_wavenumber_per_cm": 195, "stiff_vibrations_per_cm": [1828, 2142, 2156, 3757, 3828], "bonded_neighbours_Å": {"Si49": "H73 1.49, O81 2.07, Si41 2.35, Si52 2.37, Si48 2.48", "Si52": "O82 1.64, H76 1.68, Si43 2.33, Si49 2.37", "O81": "H83 0.97, Si50 2.03, Si49 2.07", "O82": "H84 0.96, Si52 1.64"}, "loewdin_charges_e": {"Si49": 0.35, "Si52": 0.81, "O81": -0.76, "O82": -0.72, "mean of all atoms": 0.04}, "gap_eV": {"r²SCAN+rVV10": 1.15, "HSE06-D3(BJ)": 1.58}, "dipole_e_Å": 0.19, "other_bonds_since_the_reactants": "Si44–H76 and Si50–O81 formed, and Si44–Si52 parted"}, {"state": "intermediate 3", "is": "a minimum", "energy_eV": -2.97, "lengths_Å": {"Si49–O81": 1.74, "Si52–O82": 1.65, "O81–O82": 3.03, "Si49–Si52": 2.4}, "other_bonds_since_the_reactants": "Si44–H76 formed, and Si44–Si52 parted"}, {"state": "the path's end", "is": "a minimum", "energy_eV": -5.04, "lengths_Å": {"Si49–O81": 1.65, "Si52–O82": 1.67, "O81–O82": 2.58, "Si49–Si52": 4.2}, "stiff_vibrations_per_cm": [2125, 2130, 2155, 3793, 3851], "bonded_neighbours_Å": {"Si49": "H73 1.50, O81 1.65, Si41 2.33, Si48 2.36", "Si52": "H76 1.50, O82 1.67, Si43 2.35, Si44 2.36", "O81": "H83 0.96, Si49 1.65", "O82": "H84 0.96, Si52 1.67"}, "loewdin_charges_e": {"Si49": 0.74, "Si52": 0.73, "O81": -0.75, "O82": -0.75, "mean of all atoms": 0.04}, "gap_eV": {"r²SCAN+rVV10": 1.69, "HSE06-D3(BJ)": 2.13}, "dipole_e_Å": 0.23}]}, "structures": {"about": "Positions in Å of the reacting groups and the atoms that hold them, with the vacuum along +z. The minima and saddles are r²SCAN+rVV10's. The slab is periodic in its plane, so two bonded atoms may be printed a cell apart.", "the path's start": "Si41 4.15 6.71 13.74; Si43 4.00 1.44 13.72; Si44 6.72 4.15 13.74; Si48 1.44 4.00 13.72; Si49 3.22 4.92 14.95; Si50 5.95 7.64 14.94; Si52 4.93 3.22 14.96; H73 2.80 5.30 16.33; H76 5.30 2.82 16.35; O81 5.48 5.60 17.47; O82 5.33 4.58 18.49; H83 4.82 6.24 17.76; H84 6.21 4.62 18.90", "saddle 1": "Si41 4.15 6.73 13.75; Si43 4.01 1.44 13.71; Si44 6.72 4.16 13.77; Si48 1.43 3.99 13.71; Si49 3.21 4.92 14.95; Si50 5.90 7.60 15.08; Si52 4.92 3.22 14.97; H73 2.78 5.30 16.32; H76 5.27 2.75 16.34; O81 5.48 6.84 16.84; O82 5.34 5.18 17.38; H83 4.62 7.15 17.17; H84 6.23 5.16 17.75", "saddle 2": "Si41 4.11 6.77 13.69; Si43 3.96 1.36 13.67; Si44 6.93 4.29 13.59; Si48 1.49 4.07 13.81; Si49 3.31 5.10 15.14; Si50 5.83 7.41 15.18; Si52 4.53 3.07 15.15; H73 2.55 5.38 16.39; H76 6.08 3.41 14.61; O81 5.02 5.79 16.08; O82 4.90 2.65 16.70; H83 5.07 5.72 17.05; H84 5.18 1.75 16.87", "the path's end": "Si41 4.11 6.80 13.69; Si43 4.02 1.39 13.73; Si44 6.74 4.12 13.79; Si48 1.41 4.03 13.74; Si49 2.77 5.45 15.04; Si50 5.92 7.66 14.94; Si52 5.68 2.43 15.04; H73 1.87 6.27 15.91; H76 6.74 1.38 15.07; O81 3.93 4.69 15.92; O82 5.30 2.63 16.66; H83 3.79 4.01 16.58; H84 5.72 1.98 17.22"}, "notes_on_the_results": {"doubts": ["Intermediate 2 lies 1.73 eV above intermediate 1. No path up to it was converged, so a higher saddle may lie there.", "By intermediate 1, Si42–H74 formed, and Si42–Si50 and Si50–H74 parted too. The equation doesn't show that, and the energies include it.", "By intermediate 2, Si44–Si52 parted too. The equation doesn't show that, and the energies include it."]}, "run_times": ["search for the step's paths with the learned potential PET-MAD and D3(BJ) (84 atoms): 5,439 s on 16 vCPUs (AMD EPYC).", "starts for a second search with the learned potential PET-MAD and D3(BJ) (84 atoms): 397 s on 8 vCPUs (AMD EPYC).", "searches for saddles and their ends with a learned potential, and not DFT (84 atoms): 160 s on one shared H100.", "r²SCAN+rVV10 relaxation, with the learned potential PET-MAD choosing the steps, 12 runs (80 to 84 atoms): 29 to 151 s each on 16 vCPUs (AMD EPYC, AMD EPYC 9755, Intel Xeon).", "r²SCAN+rVV10 single point, with a search for lower electronic states, 27 runs (80 to 84 atoms): 49 to 215 s each on 16 vCPUs (AMD EPYC, Intel Xeon, Intel Xeon Platinum 8488C).", "r²SCAN+rVV10 relaxation of a molecule in the DFT code, with the learned potential PET-MAD choosing the steps (4 atoms): 34 s on 8 vCPUs (Intel Xeon).", "r²SCAN+rVV10 single point of a molecule in the DFT code, with a search for lower electronic states (4 atoms): 22 s on 8 vCPUs (AMD EPYC).", "r²SCAN+rVV10 search for saddles and their ends in the DFT code, with the learned potential PET-MAD choosing the steps, 2 runs (84 atoms): 2,135 to 4,596 s each on 16 vCPUs (AMD EPYC).", "search for the lowest product with the learned potential PET-MAD and D3(BJ) (84 atoms): 230 s on 16 vCPUs (AMD EPYC).", "first guesses at the step's saddles with the learned potential PET-MAD and D3(BJ) (84 atoms): 280 s on 16 vCPUs (AMD EPYC).", "relaxations with a learned potential, and not DFT (84 atoms): 49 s on one shared H100.", "checks of the proposed structures with the learned potential PET-MAD and D3(BJ) (84 atoms): 19 s on 8 vCPUs (AMD EPYC).", "rev-vdW-DF2 single point, with a search for lower electronic states, 2 runs (80 to 84 atoms): 31 to 50 s each on 16 vCPUs (AMD EPYC).", "RPBE single point, with a search for lower electronic states, 2 runs (80 to 84 atoms): 22 to 26 s each on 16 vCPUs (AMD EPYC).", "HSE06-D3(BJ) single point, with a search for lower electronic states, 2 runs (80 to 84 atoms): 14 s each on one H200.", "ωB97M-V single point, with a search for lower electronic states (84 atoms): 31 s on one H200.", "rev-vdW-DF2 single point of a molecule in the DFT code, with a search for lower electronic states (4 atoms): 14 s on 8 vCPUs (AMD EPYC).", "RPBE single point of a molecule in the DFT code, with a search for lower electronic states (4 atoms): 11 s on 8 vCPUs (AMD EPYC).", "HSE06-D3(BJ) single point of a molecule in the DFT code, with a search for lower electronic states (4 atoms): 21 s on 8 vCPUs (AMD EPYC).", "rev-vdW-DF2 single points on 5 structures in the DFT code, with a search for lower electronic states (84 atoms): 420 s on 16 vCPUs (AMD EPYC 9755).", "RPBE single points on 5 structures in the DFT code, with a search for lower electronic states (84 atoms): 431 s on 16 vCPUs (AMD EPYC 9755).", "HSE06-D3(BJ) single points on 5 structures in the DFT code, with a search for lower electronic states (84 atoms): 70 s on one H100.", "r²SCAN+rVV10 force constants by finite differences in the DFT code, 6 runs (80 to 84 atoms): 546 to 4,701 s each on 16 vCPUs (AMD EPYC, Intel Xeon, Intel Xeon 6975P-C).", "r²SCAN+rVV10 force constants by finite differences in the DFT code (4 atoms): 80 s on 8 vCPUs (AMD EPYC).", "search for open lines to the bond with the learned potential PET-MAD and D3(BJ) (84 atoms): 488 s on 16 vCPUs (AMD EPYC).", "r²SCAN+rVV10 search for a direct attack in the DFT code, with the learned potential PET-MAD choosing the steps (84 atoms): 432 s on 16 vCPUs (Intel Xeon).", "search for an intact product with the learned potential PET-MAD and D3(BJ) (84 atoms): 598 s on 16 vCPUs (AMD EPYC)."]}